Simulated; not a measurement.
{"material": "amorphous SiO₂/largely crystalline HfO₂ with an oxide layer of 75% W and 25% Sr", "family": "dipole layers between amorphous silica and largely crystalline hafnia", "design": {"dopant": "W", "codopant": "Sr", "share": 25}, "added_cations_1e14_per_cm2": {"Sr": 1.81, "W": 5.44}, "method": "Learned potentials made this structure. NEP89 quenched the two films, and PET-MAD relaxed them, and then, with every mass set to 25 u, melted the middle of the stack at 5000 K, held it at 3200 K for 4.5 ps, cooled it to 1400 K in 9 ps and then to 100 K, and relaxed it. r²SCAN at 500 eV (PAW, Γ point, dipole correction) then relaxed it for up to 12 steps, towards 0.12 eV/Å. Atoms tagged 0 stayed where the potentials put them, and those tagged 2 moved as one body. The undoped stacks' and crystalline oxides' values were calculated beforehand in the DFT code, with the same PAW files. A threshold shift is the vacuum step of a blank, which is the same stack with a layer of HfO₂, less this stack's.", "check_against_measurements": "This method missed its check: for six elements, differences between mean shifts were 0.32 V off, where 0.25 was allowed and predicting no change gives 0.44. That supports a large change's direction, and not its size. The other quantities are unchecked. Measured with Sr alone, in other stacks: the most negative of five caps of unknown dose (Kirsch et al., Applied Physics Letters, 2008), whose shifts were 0.25 to 0.6 V in size (Sivasubramani et al., VLSI Symposium 2007). No measured shift was compared for W.", "limits": "There is no silicon channel, gate metal or fixed charge, and the layer was put at the interface by hand. The potentials have no explicit long-range electrostatics. PET-MAD's energies favour large dipoles more than r²SCAN's do, so it probably exaggerates differences between layers. The slab's free faces can set its gap. The melt's height is fixed by an assumed volume for each oxide, which the added thickness mostly repeats.", "note": "This is one small glass. Its step scatters from glass to glass by 0.6 to 1.2 V, depending on the layer, so only the mean of many is a prediction. A state's shares are as the DFT code divides it among the atoms, and another division would give other shares.", "zero_of_the_shifts": "The blank only adds HfO₂ to HfO₂, which should shift nothing, yet its vacuum step lies 0.26 ± 0.05 V from that of the stack with no layer, for an unknown cause. So the zero of these shifts is unsure by about that much, and those from the blank were mostly more negative than the measured ones.", "threshold_shift_of_all_cells_V": {"mean": -0.501, "standard_error": 0.077, "cells": 128, "mean_from_the_stack_with_no_layer": -0.236}, "r2SCAN": {"vacuum_step_hafnia_less_silica_eV": -1.532, "slab_gap_eV": 3.336, "highest_filled_state_shares": {"O": 0.94, "Si": 0.04, "Hf": 0.0, "W": 0.01, "Sr": 0.01}, "lowest_empty_state_shares": {"O": 0.39, "Si": 0.03, "Hf": 0.0, "W": 0.57, "Sr": 0.0}, "threshold_shift_V": 0.11, "largest_force_left_eV_per_angstrom": 0.085, "dopants": {"Sr": {"effective_coordination_number": 5.38, "oxygen_bond_angstrom": 2.512, "share_of_its_oxygens_on_Si": 0.17, "share_of_its_oxygens_on_Hf": 0.42}, "W": {"effective_coordination_number": 4.59, "oxygen_bond_angstrom": 1.835, "share_of_its_oxygens_on_Si": 0.27, "share_of_its_oxygens_on_Hf": 0.35}}, "Si_O_Si_bridges": 44, "oxygens_on_one_Si": 8, "O_O_bonds": 0}, "structure_from_the_learned_potentials": {"cell_angstrom": [10.5, 10.5, 30.0], "elements": "O O Si O O O O O O Si Si O Si Si Si O O O Si O O O Si O O O Si Si O O Si O O O Si O Si O O Si O O O O O Si O Si O Si Si O O Si Si Si O O O O O Si O O O O Si Si O O O O Hf Hf O Hf O O Hf O Hf O O Hf Hf O Hf O Hf O O O O O O Hf O O O O O Hf O Hf O O Hf Hf O O Hf O O O O O O O O O Hf O O O O Hf O O Hf Hf Hf O O Hf O Hf Hf O O O O O Hf O O O O O W O Sr O O O O O O O O O O W W W Sr W W O O O O O", "tags": "1000010001111101010001000001111010010001110111011001110010010001001010101112121211112221212222111111221111212121222121221211221211112222222211221111111111111111111111111111", "positions_angstrom": [[5.415, 4.401, 10.034], [2.27, 1.735, 8.226], [4.449, 5.534, 6.028], [8.019, 7.15, 5.035], [8.524, 3.012, 6.26], [10.199, 5.31, 10.244], [5.318, 6.712, 5.287], [0.569, 9.319, 8.475], [6.514, 10.289, 7.526], [2.725, 0.733, 9.43], [2.601, 7.611, 11.669], [5.757, 8.592, 9.488], [9.58, 1.521, 12.007], [1.326, 10.333, 11.909], [6.81, 8.898, 8.343], [5.806, 10.252, 11.49], [5.598, 1.404, 5.662], [8.324, 9.052, 8.969], [6.651, 0.181, 5.927], [6.735, 7.722, 7.233], [9.37, 0.597, 7.679], [2.095, 1.053, 12.671], [8.494, 4.187, 7.372], [1.124, 5.967, 8.151], [9.398, 8.479, 6.726], [2.342, 7.92, 7.004], [1.857, 1.486, 6.638], [9.487, 3.856, 10.032], [3.671, 1.496, 10.531], [2.72, 6.224, 12.55], [6.542, 4.269, 11.223], [7.057, 4.287, 8.073], [3.345, 3.469, 12.338], [2.818, 5.676, 5.934], [5.484, 4.293, 8.417], [9.854, 2.061, 13.528], [4.62, 2.615, 6.16], [8.17, 0.663, 5.491], [8.886, 5.684, 6.956], [5.584, 8.691, 11.076], [1.823, 8.859, 12.383], [6.78, 7.941, 11.829], [1.88, 10.378, 6.406], [4.091, 8.156, 11.366], [10.113, 2.596, 10.884], [1.164, 5.824, 9.757], [4.791, 5.529, 7.623], [2.291, 4.676, 12.121], [4.576, 1.327, 13.084], [1.972, 9.331, 7.639], [1.638, 6.504, 6.684], [7.966, 4.044, 10.516], [10.241, 0.04, 12.089], [6.625, 6.876, 13.054], [9.27, 1.555, 6.356], [6.573, 7.714, 5.613], [1.696, 7.246, 10.36], [0.367, 1.914, 6.079], [4.869, 4.063, 5.428], [6.215, 2.948, 12.114], [4.868, 2.918, 7.762], [9.285, 6.987, 6.074], [3.149, 9.836, 8.631], [6.442, 5.479, 12.252], [9.59, 3.572, 8.4], [6.321, 9.27, 5.141], [3.389, 1.872, 12.129], [9.541, 9.507, 7.982], [1.538, 0.172, 10.359], [3.066, 2.214, 5.841], [2.124, 4.72, 10.485], [0.346, 6.641, 5.683], [4.721, 4.514, 20.808], [8.347, 4.494, 20.854], [9.962, 5.767, 21.307], [3.034, 0.688, 23.427], [6.548, 0.403, 21.277], [8.284, 9.78, 22.949], [4.772, 9.767, 20.814], [6.533, 7.374, 24.962], [10.202, 1.754, 19.555], [0.136, 10.297, 17.083], [9.987, 3.178, 21.003], [6.459, 1.55, 18.994], [10.034, 5.935, 23.439], [3.03, 4.561, 24.912], [8.288, 3.271, 24.535], [8.039, 6.96, 13.958], [4.786, 8.522, 24.533], [8.428, 8.308, 19.043], [1.286, 7.052, 23.146], [4.783, 1.806, 23.142], [4.785, 7.054, 23.144], [3.032, 9.812, 24.895], [10.111, 8.443, 20.878], [8.34, 9.683, 20.736], [6.836, 2.482, 17.281], [3.008, 3.261, 21.122], [10.151, 8.377, 15.312], [10.094, 7.052, 17.311], [10.033, 7.374, 24.961], [3.034, 5.935, 23.439], [3.035, 0.446, 21.319], [1.24, 4.31, 20.866], [2.583, 5.573, 17.37], [10.049, 0.403, 21.28], [6.533, 5.938, 23.436], [3.087, 1.889, 19.616], [10.038, 2.121, 24.955], [8.724, 5.372, 19.04], [8.284, 8.525, 24.534], [3.823, 4.271, 15.376], [8.289, 4.53, 22.956], [1.288, 1.805, 23.137], [1.28, 9.777, 22.948], [1.177, 8.273, 18.783], [6.536, 9.817, 24.905], [3.167, 8.458, 20.451], [4.79, 9.778, 22.949], [10.039, 4.564, 24.913], [1.336, 9.58, 20.753], [3.034, 2.118, 24.962], [6.545, 5.369, 21.313], [2.997, 5.789, 21.257], [4.78, 4.528, 22.956], [4.784, 3.271, 24.537], [1.184, 5.774, 19.479], [6.535, 4.564, 24.907], [2.938, 6.718, 19.345], [8.238, 3.86, 17.579], [9.992, 6.953, 19.44], [3.266, 2.551, 17.601], [8.283, 7.054, 23.144], [10.036, 0.686, 23.429], [6.534, 2.124, 24.958], [1.284, 8.521, 24.533], [6.534, 0.688, 23.43], [3.037, 7.372, 24.965], [10.034, 9.815, 24.904], [8.286, 1.805, 23.142], [7.651, 3.124, 19.612], [10.195, 5.683, 14.984], [1.287, 3.27, 24.535], [1.284, 4.526, 22.954], [7.771, 8.236, 16.506], [8.032, 1.22, 11.661], [7.95, 5.649, 16.451], [8.922, 3.417, 15.579], [0.689, 8.645, 16.89], [5.284, 7.76, 17.628], [8.662, 0.931, 16.012], [4.61, 0.441, 19.229], [5.462, 7.251, 14.018], [9.633, 2.52, 17.827], [1.011, 4.292, 13.018], [6.564, 10.328, 17.587], [5.041, 2.831, 19.77], [7.025, 0.763, 14.11], [6.302, 8.747, 19.939], [1.372, 0.524, 19.401], [8.84, 4.479, 13.07], [6.373, 1.149, 12.56], [8.94, 6.859, 15.556], [9.999, 3.887, 14.158], [4.041, 6.805, 15.664], [2.636, 3.917, 16.592], [6.779, 8.621, 17.997], [1.347, 3.023, 19.301], [4.552, 5.662, 19.227], [1.165, 3.491, 15.688], [8.38, 0.587, 19.333], [2.311, 8.505, 16.252]]}, "structure_after_r2SCAN": {"cell_angstrom": [10.5, 10.5, 30.0], "elements": "O O Si O O O O O O Si Si O Si Si Si O O O Si O O O Si O O O Si Si O O Si O O O Si O Si O O Si O O O O O Si O Si O Si Si O O Si Si Si O O O O O Si O O O O Si Si O O O O Hf Hf O Hf O O Hf O Hf O O Hf Hf O Hf O Hf O O O O O O Hf O O O O O Hf O Hf O O Hf Hf O O Hf O O O O O O O O O Hf O O O O Hf O O Hf Hf Hf O O Hf O Hf Hf O O O O O Hf O O O O O W O Sr O O O O O O O O O O W W W Sr W W O O O O O", "tags": "1000010001111101010001000001111010010001110111011001110010010001001010101112121211112221212222111111221111212121222121221211221211112222222211221111111111111111111111111111", "positions_angstrom": [[5.378, 4.406, 10.024], [2.27, 1.735, 8.226], [4.449, 5.534, 6.028], [8.019, 7.15, 5.035], [8.524, 3.012, 6.26], [10.126, 5.349, 10.214], [5.318, 6.712, 5.287], [0.569, 9.319, 8.475], [6.514, 10.289, 7.526], [2.708, 0.731, 9.432], [2.497, 7.672, 11.648], [5.68, 8.607, 9.409], [9.511, 1.586, 12.006], [1.276, 10.398, 11.919], [6.81, 8.898, 8.343], [5.746, 10.226, 11.432], [5.598, 1.404, 5.662], [8.32, 9.05, 8.972], [6.651, 0.181, 5.927], [6.735, 7.722, 7.233], [9.37, 0.597, 7.679], [2.033, 1.133, 12.663], [8.494, 4.187, 7.372], [1.124, 5.967, 8.151], [9.398, 8.479, 6.726], [2.342, 7.92, 7.004], [1.857, 1.486, 6.638], [9.435, 3.885, 10.027], [3.635, 1.523, 10.529], [2.643, 6.305, 12.557], [6.484, 4.26, 11.227], [7.057, 4.287, 8.073], [3.291, 3.526, 12.333], [2.818, 5.676, 5.934], [5.484, 4.293, 8.417], [9.705, 2.205, 13.503], [4.62, 2.615, 6.16], [8.17, 0.663, 5.491], [8.886, 5.684, 6.956], [5.477, 8.678, 10.987], [1.768, 8.923, 12.408], [6.654, 7.859, 11.684], [1.88, 10.378, 6.406], [3.966, 8.206, 11.258], [10.071, 2.636, 10.878], [1.096, 5.861, 9.759], [4.791, 5.529, 7.623], [2.234, 4.74, 12.146], [4.518, 1.33, 13.045], [1.972, 9.331, 7.639], [1.638, 6.504, 6.684], [7.914, 4.061, 10.518], [10.2, 0.122, 12.117], [6.446, 6.893, 12.977], [9.27, 1.555, 6.356], [6.573, 7.714, 5.613], [1.559, 7.298, 10.373], [0.367, 1.914, 6.079], [4.869, 4.063, 5.428], [6.162, 2.926, 12.089], [4.868, 2.918, 7.762], [9.285, 6.987, 6.074], [3.149, 9.836, 8.631], [6.322, 5.432, 12.292], [9.59, 3.572, 8.4], [6.321, 9.27, 5.141], [3.337, 1.93, 12.115], [9.541, 9.507, 7.982], [1.514, 0.178, 10.36], [3.066, 2.214, 5.841], [2.062, 4.783, 10.511], [0.346, 6.641, 5.683], [4.448, 4.725, 20.683], [8.067, 4.708, 20.717], [9.682, 5.998, 21.163], [2.753, 0.903, 23.287], [6.266, 0.619, 21.113], [8.003, 9.995, 22.808], [4.469, 9.994, 20.684], [6.252, 7.59, 24.822], [9.939, 1.982, 19.441], [-0.168, 10.573, 17.036], [9.723, 3.415, 20.87], [6.181, 1.728, 18.907], [9.753, 6.151, 23.298], [2.749, 4.777, 24.772], [8.006, 3.486, 24.395], [7.824, 7.075, 13.886], [4.504, 8.738, 24.392], [8.083, 8.49, 18.947], [1.004, 7.267, 23.006], [4.502, 2.021, 23.002], [4.503, 7.269, 23.004], [2.751, 10.027, 24.755], [9.839, 8.674, 20.729], [8.062, 9.891, 20.59], [6.573, 2.634, 17.177], [2.722, 3.494, 20.99], [9.697, 8.68, 15.27], [9.808, 7.282, 17.204], [9.751, 7.589, 24.821], [2.753, 6.15, 23.298], [2.758, 0.68, 21.188], [0.973, 4.564, 20.716], [2.31, 5.942, 17.201], [9.774, 0.625, 21.139], [6.252, 6.153, 23.295], [2.821, 2.136, 19.486], [9.757, 2.336, 24.815], [8.463, 5.567, 18.91], [8.003, 8.741, 24.393], [3.526, 4.601, 15.217], [8.008, 4.745, 22.815], [1.007, 2.021, 22.996], [0.998, 9.992, 22.808], [0.888, 8.536, 18.628], [6.255, 10.033, 24.764], [2.879, 8.695, 20.313], [4.508, 9.994, 22.809], [9.758, 4.779, 24.773], [1.062, 9.812, 20.612], [2.753, 2.333, 24.822], [6.268, 5.594, 21.172], [2.742, 6.026, 21.116], [4.499, 4.743, 22.816], [4.502, 3.486, 24.397], [0.94, 6.042, 19.339], [6.254, 4.78, 24.766], [2.718, 6.962, 19.178], [7.949, 4.033, 17.476], [9.71, 7.17, 19.311], [3.1, 2.942, 17.533], [8.002, 7.27, 23.004], [9.755, 0.902, 23.288], [6.253, 2.339, 24.818], [1.003, 8.736, 24.393], [6.253, 0.904, 23.29], [2.756, 7.587, 24.824], [9.752, 10.031, 24.763], [8.004, 2.021, 23.002], [7.374, 3.315, 19.508], [9.998, 5.89, 14.924], [1.006, 3.485, 24.394], [1.003, 4.741, 22.813], [7.295, 8.224, 16.457], [7.978, 1.228, 11.627], [7.706, 5.762, 16.331], [8.68, 3.607, 15.448], [0.355, 8.928, 16.78], [4.735, 8.071, 17.614], [8.364, 1.11, 15.991], [4.314, 0.654, 19.086], [5.245, 7.345, 13.859], [9.365, 2.736, 17.714], [0.956, 4.378, 13.049], [6.308, 10.47, 17.512], [4.794, 3.007, 19.726], [6.917, 0.687, 14.051], [5.968, 8.893, 19.864], [1.114, 0.763, 19.274], [8.814, 4.687, 12.942], [6.306, 1.115, 12.5], [8.694, 7.006, 15.493], [9.859, 4.044, 14.115], [3.666, 7.189, 15.423], [2.409, 4.254, 16.499], [6.369, 8.75, 17.922], [1.075, 3.267, 19.161], [4.253, 5.791, 19.059], [0.91, 3.741, 15.692], [8.121, 0.793, 19.195], [1.916, 8.859, 16.004]]}, "run_times": ["melt and quench of 2 cells with the learned potential PET-MAD, 64 runs (172 atoms): 2,326 to 5,954 s each on 4 vCPUs (AMD EPYC, Intel Xeon).", "r²SCAN relaxation, 128 runs (172 atoms): 147 to 1,812 s each on 16 vCPUs (AMD EPYC, Intel Xeon).", "HSE06 single point, 4 runs (172 atoms): 486 to 867 s each on 16 vCPUs (AMD EPYC, Intel Xeon)."]}